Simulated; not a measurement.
{"formula": "CrCoB", "space_group": "Fmmm", "property": "relaxed structure and formation energy", "method": {"name": "r²SCAN", "program": "dft", "known_error": "On magnetic metals in our tests, it missed measured formation enthalpies by 0.08 eV per atom and volumes by 2% on average. Its competing phases and elements may have used any of our builds. Put on one zero, their energies agreed within 0.13 meV per atom in nine of ten, but about one magnetic run in fifty ended in another state."}, "notes": ["A learned potential took the relaxation's first steps, and DFT finished it. No distortion of lower symmetry was looked for, except any that an order of spins or orbitals brings, so the crystal may be unstable against one.", "The hull is built from a list of measured and predicted phases of these elements, in the same method. Most of those were relaxed by a learned potential and then loosely by DFT, which in a few left the potential's cell as it was.", "In our tests the cohesive energies of 22 transition metals missed by 0.4 eV per atom on average, and a compound carries its elements' errors in proportion.", "The states at the Fermi level are averaged over about 0.1 eV.", "The relaxed crystal is itself among the listed phases, one from the Materials Project.", "r²SCAN puts the magnetic metals Cr, Fe and Co too low in energy beside many of their compounds, so one that has been made can seem unstable, most of all where that element is among its competing phases. In our tests, the formation energies of CoSb, Co₂P, Zr₂Co, HfCo₂, FeGe, FeSi and Cr₃Si lay about 0.1 to 0.2 eV per atom above measured ones, but those of Pt's alloys with Cr or Fe (CrPt₃, FePt, FePt₃ and Fe₃Pt) lay about as far below.", "r²SCAN can give a metal moments that are too large, or that the real one lacks, and can choose the wrong order."], "values": {"formation_energy_eV_per_atom": -0.177, "energy_above_hull_meV_per_atom": 106, "cohesive_energy_eV_per_atom": 4.98, "band_gap_eV": 0.0, "states_at_fermi_level_per_eV_per_atom": 0.46, "unenhanced_sommerfeld_coefficient_mJ_per_K2_per_mol_of_atoms": 1.08, "density_g_per_cm3": 7.36, "volume_Å3_per_atom": 9.16, "magnetic_order": "ferrimagnetic", "kind_of_order_is_decided_in_this_method": true, "net_moment_μB_per_formula_unit": 1.02, "dimensions_of_bonding": 3, "is_polar": false, "nearest_neighbours_Å": {"B–B": 2.09, "Co–B": 2.14, "Cr–B": 2.22}, "neighbours": {"Cr": "4 B at 2.22 Å, 3 Cr (1 at 2.32 and 2 at 2.41 Å) and 8 Co (2 at 2.68, 4 at 2.70 and 2 at 2.73 Å)", "Co": "4 B at 2.14 Å, 3 Co (2 at 2.42 and 1 at 2.51 Å) and 8 Cr (2 at 2.68, 4 at 2.70 and 2 at 2.73 Å)", "B": "2 B at 2.09 Å, 4 Co at 2.14 Å and 4 Cr at 2.22 Å"}, "lowest_mixture_of_other_formulas": [{"formula": "CrB", "space_group": "I4_1/amd", "share_of_atoms": 0.667, "formation_energy_eV_per_atom": -0.424, "structure_is_from": "the Materials Project"}, {"formula": "Co", "share_of_atoms": 0.333}], "energy_above_that_mixture_meV_per_atom": 106}, "structure": {"cell": {"a": 4.183, "b": 7.054, "c": 7.45}, "sites": [["Cr", "8h", 0, 0.1645, 0], ["Co", "8i", 0, 0, 0.3319], ["B", "8f", 0.25, 0.25, 0.25]], "relaxed_in": "r²SCAN", "before_relaxation": {"source": "a calculated one from the Materials Project", "space_group": "Fmmm", "cell": {"a": 4.187, "b": 7.035, "c": 7.403}, "sites": [["Cr", "8h", 0, 0.1621, 0], ["Co", "8i", 0, 0, 0.332], ["B", "8f", 0.25, 0.25, 0.25]]}}, "notes_on_the_results": {"notes": ["The formation energy is relative to antiferromagnetic bcc Cr, ferromagnetic fcc Co (lower in r²SCAN than its usual form) and α-rhombohedral B.", "Another structure of this formula, one built by analogy with a form of WCoB, in space group Pnma, lies 46 meV per atom below the crystal. That structure has a formation energy of −0.223 eV per atom and 9.2 Å³ per atom, and is listed with 12 atoms in its primitive cell. On its own mesh of k-points, that structure's gap is zero in r²SCAN."]}, "run_times": {"relaxation_and_ground_state": ["The learned potential PET-OMat, first guess at the structure, which DFT may not use (6 atoms): 5 s on 4 vCPUs (AMD EPYC).", "r²SCAN single point, 21 runs: from 7 s (6 atoms, 864 k-points, light settings) to 59 s (6 atoms, 12×12×12 k-mesh, spin-polarised) on 4 vCPUs, summing to 7.7 min.", "r²SCAN single point, 18 runs (spin-polarised, light settings): from 4 s to 19 s (both of those: 12 atoms, 432 k-points) on 16 vCPUs, summing to 3.1 min.", "r²SCAN relaxation, 9 runs (spin-polarised): from 9 s (6 atoms, 9×9×9 k-mesh, 7 steps) to 47 s (24 atoms, 192 k-points, 9 steps) on 16 vCPUs (Intel Xeon), summing to 3.3 min.", "r²SCAN single point, 2 runs (6 atoms, spin-polarised, light settings): 88 s (864 k-points) and 98 s (9×9×9 k-mesh) on 4 vCPUs (Intel Xeon).", "r²SCAN relaxation (6 atoms, 9×9×9 k-mesh, spin-polarised, 10 steps): 3.7 min on 16 vCPUs (Intel Xeon).", "r²SCAN single point with band energies (6 atoms, 12×12×12 k-mesh, bands at 621 k-points, spin-polarised): 18 s on 16 vCPUs (Intel Xeon).", "Together these used 3.5 vCPU-hours."]}}